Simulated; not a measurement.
{"formula": "Ba5V1.25Cr3.75O14", "space_group": "C2/m", "property": "random alloy", "of": {"alloy": "Ba5(V1-xCrx)5O14", "x": 0.75}, "method": {"name": "r²SCAN+U (U = 1 eV on Cr and 1 eV on V) on a special quasirandom cell of 96 atoms, at 0 K and without the entropy of mixing; the gap is HSE06's without spin–orbit coupling, from that cell's highest filled level to its lowest empty one", "program": "The DFT code, and icet 4.0 for the arrangement", "known_error": "In our tests on 44 magnetic insulators of 3d metals, HSE06 missed the measured gap, mostly an edge of absorption, by 0.7 eV on average, and was usually too wide."}, "notes": ["The gap is that of one small arrangement, whose outermost levels may lie on a few atoms, so it can differ in a larger cell.", "In our tests two codes' mixing energies differed by up to 1.3 meV per atom, which here would be 0.03 eV in the interaction parameter.", "HSE06 can hold up the moments of an open d shell, and open a false gap in a compound that is really a metal, or make a real gap far too wide.", "r²SCAN+U can choose the wrong magnetic order for an end member, or give one to a crystal that really has none.", "The distances are means over each shared site's 4 or 6 nearest atoms in the structure that is given, and leave out any bond that the cell has formed since.", "V could take 3 kinds of site, and which it prefers wasn't sought.", "The formation energy is relative to bcc Ba, Cr's fitted energy, V's fitted energy and O₂'s fitted energy."], "caution": "Some of these results are doubtful; see the notes after them.", "values": {"band_gap_eV": 2.21, "mixing_energy_meV_per_atom": -26.6, "interaction_parameter_eV_per_shared_site": -0.68, "formation_energy_eV_per_atom": -2.76, "net_spin_moment_μB_per_atom": null, "mean_sizes_of_spin_moments_in_atomic_spheres_μB": {"Cr": 1.95, "V": 0.59}, "density_g_per_cm3": 5.65, "volume_Å3_per_atom": 14.33, "volume_above_vegards_law_percent": 0.3, "mean_lengths_of_the_given_structures_bonds_Å": {"V–O": 1.89, "Cr–O": 1.93}}, "structure": {"cell": {"a": 9.95, "b": 5.752, "c": 12.016, "beta": 90.12}, "sites": [["Ba", "2a", 0, 0, 0], ["Ba", "4i", 0.3336, 0, 0.574], ["Ba", "4i", 0.3337, 0, 0.2317], [{"V": 0.25, "Cr": 0.75}, "2c", 0, 0, 0.5], [{"V": 0.25, "Cr": 0.75}, "4i", 0.0003, 0, 0.2912], [{"V": 0.25, "Cr": 0.75}, "4i", 0.3332, 0, 0.8663], ["O", "4i", 0.1511, 0, 0.3931], ["O", "4i", 0.1667, 0, 0.8103], ["O", "4i", 0.3332, 0, 0.0065], ["O", "8j", 0.0759, 0.2263, 0.6055], ["O", "8j", 0.0838, 0.251, 0.1893]], "relaxed_in": "r²SCAN+U", "starting_structure": "one between the relaxed Ba5V5O14 and Ba5Cr5O14, both begun in the structure of Ba5V5O14, which is a calculated one from the Materials Project"}, "ground_state": {"method": "r²SCAN+U", "program": "dft", "energy_above_hull_meV_per_atom": 43}, "notes_on_the_results": {"notes": ["The cell didn't keep the structure that is given, since the atoms of one kind of site moved 0.09 Å together, so its values are those of a distorted form.", "By a learned potential, Ba5V5O14 would distort in this structure and gain 3 meV per atom. Its energy and volume leave that out, while the alloy's cell was free to distort, so the mixing energy may be too low, and the departure from Vegard's law may be the distortion's.", "Among measured and predicted phases the hull is of BaCr2O4 (Pmmn), Ba3V2O8 (R-3m) and Ba3CrO5 (I4/mcm), and lies 70 meV per atom below the end members in this structure, from which the mixing energy is taken.", "The cell's spins were started in the ferrimagnetic order that was found for Ba5Cr5O14, but any on V as they lie in Ba5V5O14, with its ions' orbitals filled as in the end members. No other start was tried, so a lower state may exist, and a real alloy's spins may be disordered. The mixing energy is taken from each end member's own lowest state, which for Ba5V5O14 is ferromagnetic.", "The cell's net moment of 0.01 μB per atom doesn't count as a value, since it depends on how this one arrangement shares the atoms between the two directions of spin.", "The structure is the supercell's average, in Ba5V5O14's symmetry, and the atoms lie up to 0.19 Å from its sites. A learned potential took the relaxation's first steps, and DFT finished it."]}, "run_times": {"this_property": ["r²SCAN+U single point, 2 runs (24 atoms, 36 k-points, spin-polarised): 48 s to 3.5 min each on 4 vCPUs (Intel Xeon 6975P-C).", "r²SCAN+U search for the lowest filling of the orbitals, 5 runs (24 atoms, 9 k-points, spin-polarised, light settings): 30 s to 7.3 min each on 4 vCPUs (Intel Xeon), summing to 19 min.", "r²SCAN+U search for the lowest filling of the orbitals (24 atoms, 9 k-points, spin-polarised, light settings): 2.6 min on 16 vCPUs (Intel Xeon).", "r²SCAN+U single point, 14 runs (24 atoms): from 15 s (32 k-points, spin-polarised) to 70 s (36 k-points, spin-polarised) on 4 vCPUs, summing to 8.1 min.", "r²SCAN+U single point, 21 runs (spin-polarised): from 9 s (24 atoms, 50 k-points, light settings) to 2.1 min (48 atoms, 36 k-points, light settings) on 16 vCPUs, summing to 11 min.", "r²SCAN+U relaxation (24 atoms, 75 k-points, spin-polarised, 15 steps): 2.1 min on 4 vCPUs (AMD EPYC 9R45).", "r²SCAN+U relaxation, 8 runs (spin-polarised): from 19 s (24 atoms, 120 k-points, 2 steps) to 6.3 min (48 atoms, 36 k-points, 15 steps) on 16 vCPUs, summing to 13 min.", "r²SCAN+U single point with band energies (24 atoms, 120 k-points, bands at 125 k-points, spin-polarised): 52 s on 16 vCPUs (Intel Xeon).", "r²SCAN+U single point with band energies (24 atoms, 120 k-points, bands at 40 k-points, spin-polarised): 4 s on one H100 GPU.", "The learned potential PET-OMat, first guess at the structure, which DFT may not use (24 atoms): 10 s on 4 vCPUs (AMD EPYC).", "r²SCAN+U single point, 19 runs (24 atoms, spin-polarised): from 16 s (16 k-points, light settings) to 5.8 min (30 k-points) on 4 vCPUs (Intel Xeon), summing to 28 min.", "r²SCAN+U single point, 40 runs: from 11 s (24 atoms, 96 k-points, spin-polarised, light settings) to 20 min (96 atoms, 48 k-points, spin-polarised) on 16 vCPUs, summing to 52 min.", "r²SCAN+U relaxation, 10 runs (spin-polarised): from 48 s (24 atoms, 50 k-points, 7 steps) to 8.6 min (96 atoms, 3×3×3 k-mesh, 8 steps) on 16 vCPUs, summing to 28 min.", "r²SCAN+U single point with band energies, 4 runs (spin-polarised): from 36 s (24 atoms, 120 k-points, bands at 13 k-points) to 43 min (96 atoms, 48 k-points, bands at 46 k-points) on 16 vCPUs (Intel Xeon), summing to 70 min.", "The learned potential PET-OMat, relaxations of the shaken end members, with the choice of their supercell (96 atoms): 87 s on 4 vCPUs (AMD EPYC).", "icet and the learned potential PET-OMat, search for a special quasirandom structure, and its relaxation to start DFT from (96 atoms): 61 s on 4 vCPUs (AMD EPYC).", "r²SCAN+U relaxation, unconverged, 2 runs (96 atoms, 3×3×3 k-mesh, spin-polarised, 7 steps): 32 to 34 min each on 16 vCPUs (Intel Xeon).", "HSE06 single point with band energies (96 atoms, 8 k-points, bands at 2 k-points, spin-polarised): 18 min on 32 vCPUs (Intel Xeon).", "Together these used 79 vCPU-hours and 4 s of an H100.", "Its runs, timed or not, include those on its pure end members."]}}